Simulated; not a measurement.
{"formula": "Ba2CuTaO6", "space_group": "Fm-3m", "property": "refractive index and optical absorption", "method": {"name": "r²SCAN by independent particles, moved to HSE06's gap, without excitons, local fields, phonons or spin–orbit coupling", "program": "dft", "known_error": "We have no test on magnets, and in our tests on 54 other crystals with direct gaps over 1.2 eV, it missed the refractive index measured below the gap by 3% on average."}, "notes": ["The onsets share the error of HSE06's gap. In our tests on nine magnetic oxides of copper, HSE06's gap was always wider than the measured one, by 1.4 eV on average.", "The remaining notes are on the crystal's structure and ground state.", "r²SCAN can choose the wrong magnetic order, or give one to a crystal that really has none."], "caution": "Some of these results are doubtful; see the notes after them.", "values": {"refractive_index_at_long_wavelengths": 2.79, "electronic_permittivity": 7.76, "refractive_index_at_589_nm": 4.65, "abbe_number": null, "onset_of_direct_absorption_at_1_per_μm_eV": 2.09, "onset_above_band_gap_eV": 0.09, "onset_of_direct_absorption_at_10_per_μm_eV": 2.14, "direct_absorption_at_589_nm_per_μm": 2.6, "efficiency_of_an_ideal_solar_cell_0.5_μm_thick_by_direct_absorption_percent": 19.6}, "structure": {"cell": {"a": 8.064}, "sites": [["Ba", "8c", 0.25, 0.25, 0.25], ["Cu", "4a", 0, 0, 0], ["Ta", "4b", 0.5, 0.5, 0.5], ["O", "24e", 0.253, 0, 0]], "relaxed_in": "r²SCAN", "starting_structure": "a calculated one from the Alexandria database"}, "ground_state": {"method": "r²SCAN", "program": "dft", "energy_above_hull_meV_per_atom": 36, "magnetic_order": "antiferromagnetic"}, "notes_on_the_results": {"notes": ["Every transition is moved up by 1.09 eV, which makes the least direct gap 2.09 eV, as in HSE06. The band gap in HSE06 is 2.00 eV, and without phonons nothing is absorbed between the two.", "The transition across r²SCAN's least direct gap is forbidden or nearly so: its Kane energy 2|p|²/m is under 0.01 eV. No transition at that point up to 3.0 eV higher has a mean Kane energy of 1 eV. But absorption is strong just above that gap, so the transition across the least direct gap doesn't describe the edge.", "The polarisations' onsets lie close together: their spread, from where one reaches 1 per μm to where all do, is 0.01 eV.", "Up to 9 eV, the mean ε₂, smoothed, has peaks of 24 at 2.4 eV, 2.7 at 4.4 eV and 7.9 at 7.0 eV.", "Light of 589 nm lies above the direct gap, so the index there is the real part of a complex one, which we haven't tested and which can change fast with the wavelength. The mean index doesn't rise from 656 nm to 486, where it is 3.64 and 2.78, so it has no Abbe number.", "Sunlight (AM1.5G) offers 14.6 mA/cm² above the band gap of 2.00 eV, of which a film 500 nm thick on a mirror, with no reflection at its front, absorbs 12.6 by direct transitions. With only the radiative loss of a perfect absorber with that gap, a film's efficiency would be 19.6%. That is as uncertain as the absorption near the edge.", "The shift exceeds the gap that it corrects, so the strength of the absorption near the edge is uncertain. Where that absorption is strong, the index is uncertain too, even at long wavelengths. In a magnet one shift for all transitions is crude, and those within an ion's own shell, which colour many such crystals, are missing. Its magnetic order, with its orbitals, has less symmetry than the given structure, and so adds to any difference between polarisations. Domains, or warmth, would average that part out.", "The order of its spins splits polarisations that the given structure makes alike, so the spread of the onsets is unsure, and the birefringence may owe something to that order.", "The remaining notes are on the crystal's structure and ground state.", "Without a U, the gap in r²SCAN of a compound with moments on an open d shell can be several times too narrow."]}, "run_times": {"this_property": ["HSE06 single point with band energies (20 atoms, 32 k-points, bands at 4 k-points, spin-polarised): 3.4 min on 16 vCPUs (Intel Xeon).", "r²SCAN single point with independent-particle optics, 2 runs (20 atoms, 196 k-points, spin-polarised): 35 s (1 k-point for the optics, 56 empty bands) and 11 min (88 empty bands) on 16 vCPUs (AMD EPYC).", "Together these used 4.1 vCPU-hours."]}}